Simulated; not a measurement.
{"formula": "C11H11ClN2Sn", "space_group": "P-1", "property": "orbital make-up of the electronic states", "method": {"name": "r²SCAN+rVV10, with Löwdin's projections of the states", "program": "our DFT code", "known_error": "In our tests on 61 crystals, our DFT code and VASP agreed within 0.05 eV on a centre and 1 point on a share nine times in ten, but another choice of orbitals often changes a share by 10 to 60% of itself, and typically moves a centre by 0.1 eV, or by 0.3 for an early metal's d and 0.7 for a metal's p."}, "notes": ["Our DFT code projects the states on free atoms' orbitals, made orthogonal by Löwdin's method, and our own script averages over energy, so counts and shares are approximate.", "A shell's centre is the mean energy of the middle 80% of its filled states, over all its element's atoms, and its marks are the means around their 10% and 90% points. Its count includes its share of the bonds, so a formally empty shell has one too.", "What a shell has below the lowest energy that is counted, as in the 2s bands of N, O and F, is left out, so its count can be short.", "Energies are from the valence-band top, and states are counted down to −12 eV, or −17 for Sn 5s. A shell may have gaps between its marks, so its centre is a mean and needn't be a level. Weight in a distant band can pull a mark far out, and the centre too.", "The shares of the highest filled and the lowest empty state are means over any states that are degenerate with them. Those within 0.3 eV can differ, since a flatter band nearby can outweigh that state.", "The rest of the states lies in shells that aren't named, such as most elements' outer s, or in no orbital, as between the atoms.", "These states are calculated without spin–orbit coupling, which would split Sn 5p.", "The remaining notes are on the crystal's structure and ground state.", "In a crystal of molecules, the gap in r²SCAN+rVV10 was typically 35 to 45% narrower than by G₀W₀ in our tests."], "structure": {"cell": {"a": 7.957, "b": 9.047, "c": 8.903, "alpha": 112.59, "beta": 105.23, "gamma": 96.32}, "sites": [["N", "2i", 0.1321, 0.4099, 0.3007], ["N", "2i", 0.1746, 0.7083, 0.5496], ["H", "2i", 0.0091, 0.2479, 0.0449], ["H", "2i", 0.0073, 0.9714, 0.6302], ["H", "2i", 0.1634, 0.0275, 0.0702], ["H", "2i", 0.185, 0.0928, 0.825], ["H", "2i", 0.2182, 0.0522, 0.6261], ["H", "2i", 0.3744, 0.9232, 0.9663], ["H", "2i", 0.3801, 0.0834, 0.3571], ["H", "2i", 0.404, 0.4947, 0.8718], ["H", "2i", 0.4297, 0.349, 0.6066], ["H", "2i", 0.4101, 0.4195, 0.1639], ["H", "2i", 0.4748, 0.3021, -0.013], ["Sn", "2i", 0.0051, 0.6157, 0.2832], ["C", "2i", 0.1031, 0.2642, 0.1664], ["C", "2i", 0.1521, 0.9987, 0.6934], ["C", "2i", 0.1886, 0.1433, 0.1813], ["C", "2i", 0.2135, 0.8499, 0.6946], ["C", "2i", 0.2449, 0.442, 0.4602], ["C", "2i", 0.261, 0.5989, 0.5945], ["C", "2i", 0.3087, 0.175, 0.3421], ["C", "2i", 0.3231, 0.8317, 0.8339], ["C", "2i", 0.3359, 0.3231, 0.4819], ["C", "2i", 0.3568, 0.6742, 0.7725], ["C", "2i", 0.4751, 0.6084, 0.878], ["Cl", "2i", 0.2547, 0.7193, 0.1987]], "relaxed_in": "r²SCAN+rVV10", "starting_structure": "a measured one from the Crystallography Open Database"}, "values": {"filled_shells": {"N 2p": {"electrons_per_atom": 3.5, "centre_eV": -5.28, "lower_mark_eV": -9.7, "upper_mark_eV": -1.6}, "H 1s": {"electrons_per_atom": 0.7, "centre_eV": -5.96, "lower_mark_eV": -9.5, "upper_mark_eV": -3.7}, "Sn 5s": {"electrons_per_atom": 1.7, "centre_eV": -4.78, "lower_mark_eV": -9.5, "upper_mark_eV": -1.1}, "Sn 5p": {"electrons_per_atom": 1.4, "centre_eV": -2.81, "lower_mark_eV": -6.0, "upper_mark_eV": -1.1}, "C 2p": {"electrons_per_atom": 2.8, "centre_eV": -5.41, "lower_mark_eV": -9.2, "upper_mark_eV": -1.7}, "Cl 3p": {"electrons_per_atom": 5.5, "centre_eV": -2.66, "lower_mark_eV": -4.2, "upper_mark_eV": -1.8}}, "shares_within_0.3_eV_of_the_valence_band_top_percent": {"C 2p": 87, "N 2p": 5, "H 1s": 4, "Cl 3p": 1, "Sn 5p": 1, "Sn 5s": 1, "the rest": 1}, "shares_within_0.3_eV_of_the_conduction_band_bottom_percent": {"C 2p": 66, "N 2p": 20, "Sn 5p": 5, "H 1s": 2, "Cl 3p": 2, "the rest": 4}, "shares_of_the_highest_filled_state_percent": {"C 2p": 91, "H 1s": 4, "N 2p": 2, "Sn 5p": 1, "Cl 3p": 1, "the rest": 1}, "shares_of_the_lowest_empty_state_percent": {"C 2p": 65, "N 2p": 24, "Sn 5p": 4, "H 1s": 2, "Cl 3p": 1, "the rest": 4}}, "ground_state": {"method": "r²SCAN+rVV10", "program": "our DFT code", "energy_above_hull_meV_per_atom": 156, "magnetic_order": "none"}, "run_times": {"this_property": ["Our DFT code, r²SCAN+rVV10 single point with density of states (52 atoms, 48 k-points, 392-point k-mesh for the density of states): 3.5 min on 16 vCPUs (Intel Xeon)."]}}